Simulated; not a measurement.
{"formula": "Y3ZrN4", "space_group": "Cmmm", "property": "orbital make-up of the electronic states", "method": {"name": "r²SCAN, with Löwdin's projections of the states", "program": "our DFT code", "known_error": "In our tests on 61 crystals, our DFT code and VASP agreed within 0.05 eV on a centre and 1 point on a share nine times in ten, but another choice of orbitals often changes a share by 10 to 60% of itself, and typically moves a centre by 0.1 eV, or by 0.3 for an early metal's d and 0.7 for a metal's p."}, "notes": ["Our DFT code projects the states on free atoms' orbitals, made orthogonal by Löwdin's method, and our own script averages over energy, so counts and shares are approximate.", "A shell's centre is the mean energy of the middle 80% of its filled states, over all its element's atoms, and its marks are the means around their 10% and 90% points. Its count includes its share of the bonds, so a formally empty shell has one too.", "What a shell has below the lowest energy that is counted, as in the 2s bands of N, O and F, is left out, so its count can be short.", "Energies are from the Fermi level, and states are counted down to −12 eV. A shell may have gaps between its marks, so its centre is a mean and needn't be a level. Weight in a distant band can pull a mark far out, and the centre too.", "Densities of states are of both spins, and are converged to about 5%, except beside narrow peaks and in dips. Those at the Fermi level are averaged over about 0.1 eV, so beside a steep edge they take in its tail.", "The rest of the states lies in shells that aren't named, such as most elements' outer s, or in no orbital, as between the atoms. Most metals' empty p shells aren't projected on, so their neighbours' counts and shares take in part of that weight.", "The d shell of Y is wide enough to take in part of the neighbours' states, so its weight in the filled states and at the Fermi level can be too high."], "values": {"filled_shells": {"Y 4d": {"electrons_per_atom": 1.5, "centre_eV": -3.71, "lower_mark_eV": -5.2, "upper_mark_eV": -1.5}, "Zr 4d": {"electrons_per_atom": 2.2, "centre_eV": -3.96, "lower_mark_eV": -5.3, "upper_mark_eV": -1.2}, "N 2p": {"electrons_per_atom": 4.2, "centre_eV": -3.79, "lower_mark_eV": -5.1, "upper_mark_eV": -2.7}}, "states_at_the_fermi_level_per_eV_per_atom": 0.15, "mean_states_per_eV_per_atom_in_ranges_from_the_fermi_level": {"−1.5 to 0 eV": 0.083, "−0.3 to 0 eV": 0.14, "0 to 0.3 eV": 0.18, "0 to 1.5 eV": 0.25}, "shares_at_the_fermi_level_percent": {"Y 4d": 49, "Zr 4d": 30, "N 2p": 19, "the rest": 2}, "states_at_the_fermi_level_per_eV_per_atom_of_its_element": {"Y 4d": 0.19, "Zr 4d": 0.35, "N 2p": 0.055}}, "structure": {"cell": {"a": 6.807, "b": 9.591, "c": 3.39}, "sites": [["Y", "2a", 0, 0, 0], ["Y", "4f", 0.25, 0.25, 0.5], ["Zr", "2b", 0.5, 0, 0], ["N", "4h", 0.2637, 0, 0.5], ["N", "4i", 0, 0.2587, 0]], "relaxed_in": "r²SCAN", "starting_structure": "a calculated one from the Alexandria database"}, "ground_state": {"method": "r²SCAN", "program": "our DFT code", "energy_above_hull_meV_per_atom": 6, "magnetic_order": "none"}, "notes_on_the_results": {"notes": ["Within 1.5 eV of the Fermi level the density of states, per eV and atom and averaged over about 0.1 eV, is highest (0.37) at the upper end of that range. Within 1.5 eV of the Fermi level it is lowest (0.007) at the lower end of that range."]}, "run_times": {"this_property": ["Our DFT code, r²SCAN single point with density of states (8 atoms, 539 k-points, 2,736-point k-mesh for the density of states): 13 s on 16 vCPUs (AMD EPYC)."]}}